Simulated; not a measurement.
{"formula": "In3AsP2", "space_group": "Cc", "property": "point defect", "of": {"defect": "As vacancy"}, "method": {"name": "r²SCAN+rVV10 supercell at one k-point, searched from several starting structures in PBEsol, corrected for its size, and set against HSE06's band edges", "program": "VASP 6.6.1, with our DFT code for the band edges and the permittivity, and pydefect 0.10.1 for the correction", "known_error": "This sort of defect wasn't checked systematically, but donors' levels deeper than 0.1 eV were 0.4 eV from measured ones on average, and anion vacancies' 0.6 eV; formation energies were 0.5 eV off for Schottky and Frenkel pairs, nearly all in halides, and a like calculation of neutral oxygen vacancies was 0.8 eV off."}, "notes": ["Charges from +1 to −3 were calculated, in a supercell of 48 atoms whose images lie 11.1 Å apart. There, at one mean-value k-point, away from Γ, VASP relaxed 15 defect structures with PBEsol, and then, with r²SCAN+rVV10, the best at each charge that the defect held. A relaxation stops, often at its first step in the second functional, once it is predicted to gain under 4 meV more in the first or 8 meV in the second, and that gain is counted. One that runs out of steps may have up to 50 meV left. The size correction (after Kumagai and Oba) uses a static permittivity of 13.4."], "caution": "The crystal's structure or ground state is in some doubt; see the notes after the results.", "values": {"host_band_gap_eV": 1.07, "stable_charges": [1, -1], "further_charges_may_be_stable": true, "transition_levels": [{"charges": "+1/-1", "above_valence_band_eV": 0.69, "below_conduction_band_eV": 0.38}], "formation_energy_with_fermi_level_at_valence_band_top_eV": {"+1": 1.55, "0": 2.28, "-1": 2.92, "-2": 4.47, "-3": 6.02}, "formation_energy_with_fermi_level_in_mid_gap_eV": 2.08, "growth_for_these_energies": {"favours_the_defect": "most", "chemical_potentials_from_elements_at_0_K_eV": {"As": -0.72}, "in_equilibrium_with": ["elemental In", "solid InAs from the Materials Project"]}, "opposite_growth": {"chemical_potentials_from_elements_at_0_K_eV": {"As": -0.01}, "in_equilibrium_with": ["elemental P", "solid InAs from the Materials Project", "solid InP from the Materials Project"], "adds_to_formation_energy_eV": 0.71}, "capture_of_a_carrier": {"charge_before": -1, "captures": "hole", "zero_phonon_line_eV": 0.64, "relaxation_energy_eV": 0.26, "mean_phonon_energy_meV": 12, "huang_rhys_factor": 20.9, "classical_barrier_to_nonradiative_capture_eV": 0.14, "emission_peak_if_radiative_eV": 0.38, "emission_width_at_300_K_eV": 0.27}}, "structure": {"cell": {"a": 7.286, "b": 12.624, "c": 7.284, "beta": 109.45}, "sites": [["In", "4a", 0, 0.083, 0], ["In", "4a", 0.0097, 0.2459, 0.5008], ["In", "4a", 0.0118, 0.4124, 0.0086], ["As", "4a", 0.3821, 0.0842, 0.1275], ["P", "4a", 0.3819, 0.2517, 0.6285], ["P", "4a", 0.3825, 0.417, 0.1282]], "relaxed_in": "r²SCAN+rVV10", "starting_structure": "a calculated one from the Alexandria database"}, "ground_state": {"method": "r²SCAN+rVV10", "program": "our DFT code", "energy_above_hull_meV_per_atom": 2, "magnetic_order": "none"}, "notes_on_the_results": {"notes": ["Aligned by the mean electrostatic potential, HSE06's valence-band top lies 0.20 eV below r²SCAN+rVV10's, and its conduction-band bottom 0.13 eV above r²SCAN+rVV10's, whose gap is 0.74 eV with the supercell's settings. Unless it is said below, a deep level stays put while those edges move, so its depth changes by that edge's shift.", "The level (+1/−1) takes more than one electron at once, but there the charge 0 lies 0.05 eV higher, so near that a negative U isn't shown.", "At a charge of −1, its 4 nearest In (at first 2.62 Å away) move about 0.4 Å inwards. At a charge of +1, its 4 nearest In (at first 2.62 Å away) move by up to 0.4 Å outwards and 0.5 Å inwards.", "These energies put the crystal 2 meV per atom above its competing phases of other formulas, which is within the functional's error, so it is taken as level with them, which narrows the chemical potentials' range or fixes them.", "At a charge of −1 the defect can capture a hole from the valence-band top, which frees 0.64 eV. The atoms then move, by 9.3 amu^½ Å in mass-weighted distance, and give 0.26 eV to phonons, so the emission peaks at 0.38 eV. Of that relaxation, 0.03 eV is the correction for the cell's size, mostly for the ions' polarisation beyond it. The motion and its forces are only those within the cell. By the forces that set off that motion, the phonons' mean energy is 12 meV, and so the Huang–Rhys factor is 21. That makes the band 0.13 eV wide at half its height in the cold, and 0.27 eV at 300 K. The two states' parabolas cross 0.14 eV up, which is the classical barrier to capture without light. Any error in HSE06's gap passes into these energies. This capture is at the level (0/−1), 0.64 eV above the valence-band top and 0.43 eV below the conduction-band bottom. That isn't among the levels above, since the state at a charge of 0 misses being stable by 0.05 eV where it comes nearest. In that state, with one unpaired electron and 48% of the atoms' spin on two In, its 4 nearest In (at first 2.62 Å away) move by up to 0.7 Å inwards. Stiff modes rule the phonons' mean energy, so the Huang–Rhys factor is a lower bound. In our tests in GaN, this method's emission peaks were 0.15 to 0.9 eV too low.", "The remaining notes are on the crystal's structure and ground state.", "At its size, the gap in r²SCAN+rVV10 is typically 20 to 40% too narrow, by our tests, and can be under half the real one."]}, "run_times": {"this_property": ["Our DFT code, r²SCAN single point, 2 runs (12 atoms): 7 s (36 k-points) and 27 s (5×5×5 k-mesh) on 4 vCPUs.", "Our DFT code, r²SCAN single point with band energies, 2 runs (12 atoms): 12 s (4×4×4 k-mesh, bands at 4 k-points) and 39 s (80 k-points, bands at 129 k-points) on 4 vCPUs.", "Our DFT code, r²SCAN single point with band energies (12 atoms, 80 k-points, bands at 5 k-points): 8 s on 16 vCPUs (Intel Xeon).", "Our DFT code, HSE06 single point (12 atoms, 60 k-points): 3.5 min on 16 vCPUs (Intel Xeon).", "Our DFT code, r²SCAN DFPT Γ-point phonons, permittivity and Born charges with their ground state (12 atoms, 5×5×5 k-mesh, further k-points of its own for the field's response): 2.0 min on 16 vCPUs (AMD EPYC).", "pydefect, finite-size charge corrections, 17 runs: 2 to 4 s each on 4 vCPUs, summing to 45 s.", "Its runs, timed or not, include those on the perfect crystal, and any on an element, but not those behind its hull of competing phases."]}}